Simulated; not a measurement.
{"formula": "RbCuZrSe3", "space_group": "Cmcm", "property": "relaxed structure and ground state", "method": {"name": "vdW-DF2", "program": "VASP 6.6.1", "in_general": "The crystal is relaxed with density functional theory in VASP, a plane-wave PAW code, using vdW-DF2, a nonlocal van der Waals functional, with spin. DFT starts from a learned potential's guess (PET-MAD or PET-OMat) where that lies near the starting structure, and from the starting structure too where the guess goes far. A few collinear magnetic orders are tried wherever a moment survives, and the relaxation keeps the starting symmetry unless such an order lowers it. All this is at 0 K, for perfectly ordered crystals, without zero-point energy, spin–orbit coupling or a Hubbard U. VASP gives the energies, forces and stresses, and our own optimiser moves the atoms and the cell, with the stress corrected for the finite cutoff."}, "values": {"volume_Å3_per_atom": 27.7, "density_g_per_cm3": 4.77, "formation_energy_eV_per_atom": -1.162, "band_gap_eV": 0.42, "least_direct_gap_eV": 0.42, "magnetic_order": "none"}, "structure": {"cell": {"a": 4.054, "b": 15.503, "c": 10.579}, "sites": [["Rb", "4c", 0, 0.2536, 0.25], ["Cu", "4c", 0, 0.5365, 0.25], ["Zr", "4a", 0, 0, 0], ["Se", "4c", 0, 0.9373, 0.25], ["Se", "8f", 0, 0.3798, 0.5488]], "relaxed_in": "vdW-DF2", "starting_structure": "a calculated one from the Alexandria database", "before_relaxation": {"space_group": "Cmcm", "cell": {"a": 3.933, "b": 15.591, "c": 10.269}, "sites": [["Rb", "4c", 0, 0.2526, 0.25], ["Cu", "4c", 0, 0.5312, 0.25], ["Zr", "4a", 0, 0, 0], ["Se", "4c", 0, 0.9361, 0.25], ["Se", "8f", 0, 0.3829, 0.5531]]}}, "notes_on_the_results": {"notes": ["Relaxed RbCuZrSe₃: space group Cmcm, 12 atoms in the primitive cell, 27.70 Å³ per atom, 4.77 g/cm³", "Neighbours: Rb has 8 Se (2 at 3.50, 4 at 3.59 and 2 at 3.72 Å). Cu has 4 Se (2 at 2.49 and 2 at 2.54 Å) [CuSe₄ tetrahedron, angles 106 to 117°]. Zr has 6 Se (4 at 2.80 and 2 at 2.82 Å) [ZrSe₆ octahedron, angles 87 to 93°]. Se1 has 2 Cu at 2.54 Å (106° apart), 2 Zr at 2.82 Å and 2 Rb at 3.50 Å. Se2 has 1 Cu at 2.49 Å, 2 Zr at 2.80 Å and 3 Rb (2 at 3.59 and 1 at 3.72 Å). The shortest Cu–Zr distance is 3.38 Å and Rb–Cu 3.93 Å.", "Formation energy: −1.162 eV per atom, from bcc Rb (space group Im-3m), fcc Cu (space group Fm-3m), hcp Zr (space group P6_3/mmc) and trigonal Se (space group P3_121).", "Magnetism: no moments survive from a start with parallel spins.", "Band gap (vdW-DF2): 0.42 eV, direct, at Γ."]}, "run_times": {"this_calculation": ["The learned potential PET-MAD, first guess at the structure, which DFT may not use (12 atoms): 10 s on 4 vCPUs (Intel Xeon).", "VASP, vdW-DF2 single point, 3 runs (12 atoms): from 78 s (81 k-points) to 97 s (80 k-points) on 16 vCPUs (AMD EPYC), summing to 4.5 min.", "The learned potential PET-OMat, finite-difference Hessian to precondition DFT's relaxation (12 atoms): 8 s on 4 vCPUs (Intel Xeon).", "VASP, vdW-DF2 relaxation (12 atoms, 48 k-points, 4 steps): 4.6 min on 16 vCPUs (AMD EPYC).", "VASP, vdW-DF2 single point with band energies (12 atoms, 80 k-points, bands at 108 k-points): 5.8 min on 16 vCPUs (AMD EPYC).", "Together these used 4.0 vCPU-hours."]}}